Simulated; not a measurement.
{"formula": "Y4O4Te3", "space_group": "Amm2", "property": "effective masses", "method": {"name": "r²SCAN without spin–orbit coupling or phonons, as the bare bands' conductivity masses, averaged over each edge's carriers at 300 K", "program": "The DFT code and BoltzTraP2 26.3.1", "known_error": "In our tests against HSE06 with spin–orbit coupling, r²SCAN's mean masses were 8% off for the electrons of 12 semiconductors and 13% off for the holes of nine, which were mostly too light."}, "notes": ["A carrier's mass is the harmonic mean over directions.", "The distance to the next band is the least at one k-point, among the states within 0.1 eV of the edge.", "Coordinates of k are in the reciprocal axes of the conventional cell."], "structure": {"cell": {"a": 8.764, "b": 3.943, "c": 12.937}, "sites": [["Y", "2a", 0, 0, 0], ["Y", "2b", 0.5, 0, 0.0174], ["Y", "4c", 0.2391, 0, 0.6583], ["O", "2a", 0, 0, 0.5751], ["O", "2b", 0.5, 0, 0.6037], ["O", "4c", 0.245, 0, 0.0743], ["Te", "2a", 0, 0, 0.2959], ["Te", "4c", 0.3409, 0, 0.3462]], "relaxed_in": "r²SCAN", "starting_structure": "a calculated one from the Alexandria database"}, "values": {"electron_mass_mₑ": 0.28, "electron_masses_by_direction_mₑ": {"along a": 0.1, "along b": 2.4, "along c": 8.7}, "electron_density_of_states_mass_mₑ": 1.3, "effective_density_of_conduction_states_at_300_K_per_cm3": 3.8e+19, "conduction_bottom_at": "zone-boundary point k = (0.5, 0, 1)", "distance_to_the_next_conduction_band_eV": 1.1, "hole_mass_mₑ": 0.44, "hole_masses_by_direction_mₑ": {"along b": 0.22, "along a": 0.56, "along c": 2.0}, "hole_density_of_states_mass_mₑ": 0.61, "effective_density_of_valence_states_at_300_K_per_cm3": 1.2e+19, "valence_top_at": "zone-boundary point k = (0.5, 0, 0)", "distance_to_the_next_valence_band_eV": 0.45}, "ground_state": {"method": "r²SCAN", "program": "dft", "energy_above_hull_meV_per_atom": 105, "magnetic_order": "none"}, "notes_on_the_results": {"notes": ["The remaining notes are on the crystal's structure and ground state.", "At its size, the gap in r²SCAN is typically 20 to 40% too narrow, by our tests, and can be under half the real one."]}, "run_times": {"this_property": ["r²SCAN single point with band energies (11 atoms, 120 k-points, bands at 66 k-points): 17 s on 4 vCPUs (AMD EPYC).", "r²SCAN single point with band energies, 5 runs (11 atoms, 120 k-points): from 13 s (bands at 213 k-points) to 19 s (bands at 320 k-points) on 16 vCPUs (AMD EPYC), summing to 79 s.", "BoltzTraP2, band interpolation and Boltzmann transport (11 atoms, 2 bands, 752 irreducible k-points): 23 s on 4 vCPUs (AMD EPYC).", "Together these used 24 vCPU-minutes."]}}